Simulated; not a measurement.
{"formula": "Ca2AuBi", "space_group": "P4/mmm", "property": "relaxed structure and formation energy", "method": {"name": "r²SCAN+rVV10", "program": "dft"}, "notes": ["A learned potential took the relaxation's first steps, and DFT finished it. No distortion of lower symmetry was looked for, except any that an order of spins or orbitals brings, so the crystal may be unstable against one.", "The values with spin–orbit coupling rest on a further run, with no atom moved. All the others leave it out.", "The hull is built from a list of measured and predicted phases of these elements, in the same method. Most of those were relaxed by a learned potential and then loosely by DFT, which in a few left the potential's cell as it was.", "In our tests the cohesive energies of 22 transition metals missed by 0.4 eV per atom on average, and a compound carries its elements' errors in proportion.", "Without spin–orbit coupling, which lowers free atoms of Tl, Pb, Bi and Po, the cohesive energy is too high.", "The states at the Fermi level are averaged over about 0.1 eV.", "The formation energy is relative to fcc Ca, fcc Au and rhombohedral Bi."], "values": {"formation_energy_eV_per_atom": -0.839, "energy_above_hull_meV_per_atom": 123, "cohesive_energy_eV_per_atom": 3.54, "band_gap_eV": 0.0, "states_at_fermi_level_per_eV_per_atom": 0.37, "unenhanced_sommerfeld_coefficient_mJ_per_K2_per_mol_of_atoms": 0.87, "density_g_per_cm3": 7.65, "volume_Å3_per_atom": 26.38, "magnetic_order": "none", "formation_energy_with_spin_orbit_eV_per_atom": -0.839, "band_gap_with_spin_orbit_eV": 0.0, "states_at_fermi_level_with_spin_orbit_per_eV_per_atom": 0.35, "dimensions_of_bonding": 3, "is_polar": false, "nearest_neighbours_Å": {"Ca–Au": 3.14, "Ca–Bi": 3.36}, "neighbours": {"Ca": "4 Au at 3.14 Å, 4 Bi at 3.36 Å and 5 Ca (1 at 3.48 and 4 at 3.70 Å)", "Au": "8 Ca at 3.14 Å [cube]", "Bi": "8 Ca at 3.36 Å and 4 Bi at 3.70 Å"}, "shortest_distances_of_other_pairs_Å": {"Au–Au": 3.7, "Au–Bi": 3.85}, "lowest_mixture_of_other_formulas": [{"formula": "Ca5AuBi3", "space_group": "Cmc2_1", "share_of_atoms": 0.75, "formation_energy_eV_per_atom": -1.041, "structure_is_from": "our own calculations"}, {"formula": "CaAu2", "space_group": "Imma", "share_of_atoms": 0.25, "formation_energy_eV_per_atom": -0.723, "structure_is_from": "the Materials Project"}], "energy_above_that_mixture_meV_per_atom": 123}, "structure": {"cell": {"a": 3.703, "c": 7.694}, "sites": [["Ca", "2g", 0, 0, 0.2262], ["Au", "1c", 0.5, 0.5, 0], ["Bi", "1d", 0.5, 0.5, 0.5]], "relaxed_in": "r²SCAN+rVV10", "before_relaxation": {"source": "a calculated one from the Open Quantum Materials Database", "space_group": "P4/mmm", "cell": {"a": 3.728, "c": 7.836}, "sites": [["Ca", "2g", 0, 0, 0.2248], ["Au", "1c", 0.5, 0.5, 0], ["Bi", "1d", 0.5, 0.5, 0.5]]}}, "notes_on_the_results": {"notes": ["Another structure of this formula, one from our own calculations in space group P2_1/m, lies 113 meV per atom below the crystal. That structure has a formation energy of −0.952 eV per atom and 27.9 Å³ per atom, and is listed with 8 atoms in its primitive cell. On its own mesh of k-points, that structure's gap is 0.9 eV in r²SCAN+rVV10 (a full calculation, which looks between those k-points, may find it up to 1 eV narrower, or closed).", "No lower state came from starting with parallel or opposed spins."], "on_the_method": {"known_error": "On compounds with a large volume per atom in our tests, it missed measured formation enthalpies by 0.06 eV per atom and volumes by 1.7% on average. Its competing phases and elements may have used any of our builds. Put on one zero, their energies agreed within 0.13 meV per atom in nine of ten, but about one magnetic run in fifty ended in another state."}}, "run_times": {"relaxation_and_ground_state": ["The learned potential PET-MAD, first guess at the structure, which DFT may not use (4 atoms): 9 s on 4 vCPUs (AMD EPYC).", "r²SCAN+rVV10 single point, 11 runs: from 4 s (4 atoms, 294 k-points, light settings) to 12 s (8 atoms, 196 k-points, spin-polarised, light settings) on 4 vCPUs, summing to 69 s.", "r²SCAN+rVV10 relaxation (4 atoms, 384 k-points, 5 steps): 11 s on 4 vCPUs (AMD EPYC).", "r²SCAN+rVV10 relaxation (4 atoms, 1,944 k-points, 5 steps): 10 s on 16 vCPUs (AMD EPYC).", "r²SCAN+rVV10 single point with band energies (4 atoms, 432 k-points, bands at 205 k-points): 8 s on 4 vCPUs (AMD EPYC).", "r²SCAN+rVV10 single point with density of states (4 atoms, 1,600 k-points): 12 s on 4 vCPUs (AMD EPYC).", "r²SCAN+rVV10+SOC single point with density of states (4 atoms, 1,600 k-points): 25 s on 16 vCPUs (Intel Xeon).", "Together these used 17 vCPU-minutes."]}}